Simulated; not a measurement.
{"formula": "Y2Ni3Si", "space_group": "P6_3/mmc", "property": "plasma frequency and Fermi velocity", "method": {"name": "r²SCAN", "program": "The DFT code and BoltzTraP2 26.3.1", "known_error": "In our tests on 28 metals, its plasma frequencies missed the measured ones by 13% in the median and were mostly too high, most of all in the magnets Fe and FeSn, at 1.7 and 2.6 times the measured."}, "notes": ["BoltzTraP2 interpolated the bands from 252 irreducible k-points. The sums over the Fermi surface are at 300 K, without spin–orbit coupling. The plasma frequency is Drude's, unscreened. All electrons are taken to have one mean free path λ, which isn't calculated. Correlations that make electrons heavier are left out."], "structure": {"cell": {"a": 5.197, "c": 7.941}, "sites": [["Y", "4f", "1/3", "2/3", 0.0576], ["Ni", "6h", 0.8363, 0.6726, 0.25], ["Si", "2a", 0, 0, 0]], "relaxed_in": "r²SCAN", "starting_structure": "a calculated one from the Alexandria database"}, "values": {"plasma_frequency_eV": 3.04, "rms_fermi_velocity_1e5_m_per_s": 3.26, "resistivity_times_mean_free_path_1e-16_ohm_m2": 19.2, "lowest_plasma_frequency_eV": 2.46, "highest_plasma_frequency_eV": 3.95, "resistivity_times_mean_free_path_along_best_axis_1e-16_ohm_m2": 13.4, "resistivity_times_mean_free_path_along_worst_axis_1e-16_ohm_m2": 24.6}, "ground_state": {"method": "r²SCAN", "program": "dft", "energy_above_hull_meV_per_atom": 26, "magnetic_order": "none"}, "notes_on_the_results": {"notes": ["The plasma frequency is 2.46 eV in the ab plane and 3.95 along c, with a root mean square of 3.04. On their own k-mesh, these sums have 0.51 states per eV and atom at the Fermi level.", "The resistivity times λ is 24.6 × 10⁻¹⁶ Ω m² in the ab plane and 13.4 along c, with a harmonic mean of 19.2."]}, "run_times": {"this_property": ["r²SCAN single point with band energies (12 atoms, 320 k-points, bands at 48 k-points): 14 s on 4 vCPUs (AMD EPYC).", "r²SCAN single point with band energies, 4 runs (12 atoms, 320 k-points): from 10 s (bands at 105 k-points) to 24 s (bands at 320 k-points) on 16 vCPUs (AMD EPYC), summing to 67 s.", "BoltzTraP2, band interpolation and Boltzmann transport, 3 runs (12 atoms, 7 bands): from 3 s (48 irreducible k-points) to 4 s (252 irreducible k-points) on 4 vCPUs (Intel Xeon), summing to 11 s.", "Together these used 20 vCPU-minutes."]}}